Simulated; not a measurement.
{"formula": "ZrTa3C4", "space_group": "Pm-3m", "property": "plasma frequency and Fermi velocity", "method": {"name": "r²SCAN", "program": "The DFT code and BoltzTraP2 26.3.1", "known_error": "In our tests on 28 metals, its plasma frequencies missed the measured ones by 13% in the median and were mostly too high, most of all in the magnets Fe and FeSn, at 1.7 and 2.6 times the measured."}, "notes": ["BoltzTraP2 interpolated the bands from 110 irreducible k-points. The sums over the Fermi surface are at 300 K, without spin–orbit coupling. The plasma frequency is Drude's, unscreened. All electrons are taken to have one mean free path λ, which isn't calculated. Correlations that make electrons heavier are left out."], "structure": {"cell": {"a": 4.517}, "sites": [["Zr", "1a", 0, 0, 0], ["Ta", "3c", 0, 0.5, 0.5], ["C", "1b", 0.5, 0.5, 0.5], ["C", "3d", 0.5, 0, 0]], "relaxed_in": "r²SCAN", "starting_structure": "a calculated one from the Alexandria database"}, "values": {"plasma_frequency_eV": 7.18, "rms_fermi_velocity_1e5_m_per_s": 8.99, "resistivity_times_mean_free_path_1e-16_ohm_m2": 8.65}, "ground_state": {"method": "r²SCAN", "program": "dft", "energy_above_hull_meV_per_atom": 25, "magnetic_order": "none"}, "notes_on_the_results": {"notes": ["On their own k-mesh, these sums have 0.28 states per eV and atom at the Fermi level."]}, "run_times": {"this_property": ["r²SCAN single point with band energies, 2 runs (8 atoms, 500 k-points): 7 s (bands at 44 k-points) and 9 s (bands at 110 k-points) on 4 vCPUs (AMD EPYC).", "r²SCAN single point with band energies (8 atoms, 500 k-points, bands at 320 k-points): 7 s on 16 vCPUs (AMD EPYC).", "BoltzTraP2, band interpolation and Boltzmann transport, 2 runs (8 atoms, 6 bands): 12 s (44 irreducible k-points) and 12 s (110 irreducible k-points) on 4 vCPUs (AMD EPYC).", "Together these used 4.5 vCPU-minutes."]}}